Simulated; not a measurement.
{"formula": "NiPt14Sb", "space_group": "Cmmm", "property": "magnetic ground state among collinear orders", "method": {"name": "r²SCAN", "program": "dft", "known_error": "On metals of V to Ni other than oxides and halides in our tests, it told rightly whether a magnet has a net moment or is an antiferromagnet in 82 of 96, made strong magnets' net moments 14% too large on average, and gave moments to 13 of 22 that have no magnetic order. Its competing phases and elements may have used any of our builds. Put on one zero, their energies agreed within 0.13 meV per atom in nine of ten, but about one magnetic run in fifty ended in another state."}, "notes": ["The moments are spins alone, and a site's is that within a sphere whose radius is about 0.4 of its atom's shortest bond.", "A label such as Pt3 counts that element's sites, in the structure's order.", "The values with spin–orbit coupling rest on a further run, with no atom moved and the spins started along c. All the others leave it out.", "Plain r²SCAN's moments in the antiferromagnetic metals that we tested were about right where the measured ones are large, but 1 to 2 μB too high where those are about 2 μB or less. Plain r²SCAN also gives moments, small or large, to many metals that have no magnetic order."], "caution": "Some of these results are doubtful; see the notes after them.", "structure": {"cell": {"a": 5.457, "b": 9.554, "c": 9.533}, "sites": [["Ni", "2a", 0, 0, 0], ["Pt", "2c", 0.5, 0, 0.5], ["Pt", "2d", 0, 0, 0.5], ["Pt", "4e", 0.25, 0.25, 0], ["Pt", "4f", 0.25, 0.25, 0.5], ["Pt", "8n", 0, 0.2477, 0.251], ["Pt", "8o", 0.2481, 0, 0.2423], ["Sb", "2b", 0.5, 0, 0]], "relaxed_in": "r²SCAN", "starting_structure": "a calculated one from the Alexandria database"}, "values": {"magnetic_order": "antiferromagnetic", "kind_of_order_is_decided_in_this_method": true, "net_moment_μB_per_formula_unit": 0.0, "site_moments_μB": {"Ni": [0.99, -0.99], "Pt3": [0.05, -0.05], "Pt6": [0.08, -0.08]}, "with_spin_orbit": {"sizes_of_spin_moments_μB": {"Ni": 0.94}}, "without_it_on_the_same_k_points": {"sizes_of_spin_moments_μB": {"Ni": 1.0}}, "list_of_orders": [{"order": "the ground state's order (spins opposed in none of the Ni–Ni pairs at 5.46 Å, none at 5.50 Å and all at 9.53 Å)", "energy_meV_per_magnetic_atom": -11.3}, {"order": "spins opposed in none of the Ni–Ni pairs at 5.46 Å, all at 5.50 Å and all at 9.53 Å", "energy_meV_per_magnetic_atom": -3.4}, {"order": "spins opposed in all of the Ni–Ni pairs at 5.46 Å, half at 5.50 Å and none at 9.53 Å", "energy_meV_per_magnetic_atom": -2.7}, {"order": "parallel spins", "energy_meV_per_magnetic_atom": 0}]}, "ground_state": {"method": "r²SCAN", "program": "dft", "energy_above_hull_meV_per_atom": 34}, "notes_on_the_results": {"notes": ["By their coarse meshes of k-points, the list's energies can be several meV off.", "Spins are parallel out to 9.48 Å, and opposed in all of the Ni–Ni pairs at 9.53 Å and in none at 9.55 Å. The spins form alternating (001) layers, 9.5 Å apart.", "This is the lowest state found from seven collinear starts. The list's distances and energies, per Ni, are from rougher runs with fewer k-points, on the structure relaxed from parallel spins. With the two compared states relaxed and with the full k-points, this state lies 12.7 meV per Ni below parallel spins. The list leaves out further states, from +2.4 up."]}}